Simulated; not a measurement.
{"formula": "La2Cu3InGe4", "space_group": "P-4m2", "property": "optical response and colour of a metal", "method": {"name": "r²SCAN", "program": "dft", "known_error": "In our tests on 21 metals, its reflectance near 633 nm missed the measured one by 4 percentage points in the median, but by 19 to 28 in copper, TiN and AuAl₂, and in an earlier test by 38 in VN."}, "notes": ["The spectrum is that of independent particles, without local fields or spin–orbit coupling. The free electrons' damping isn't calculated, but taken as 0.1 eV. The transitions between bands are smeared by 0.1 eV, and their lifetimes, which would smooth peaks and dips, are left out.", "A reflectance is a flat surface's at normal incidence, and the colour is that of its mirror reflection in daylight. They and ε are means over polarisations. The film is free-standing and has that mean ε, and the sunlight is AM1.5G. The sphere is far smaller than the wavelength, and a value for a range is a mean over photon energy.", "r²SCAN puts the filled d bands of Cu too high, so any transitions from them begin too low, in a true metal by some tenths of an eV. r²SCAN misplaces the f levels of La, so the transitions from or to them are unreliable.", "The lowest plasmon is taken as the first energy at which ε₁ rises through zero with an ε₂ under 2, or under 5 if that zero is sharp. The strongest peak of energy loss can lie far higher. Over 8 eV ε₁ often grazes zero, so the plasmon can be many eV wide, and another zero could have counted. Its energy hasn't been tested against measurement."], "values": {"unscreened_plasma_energy_of_free_electrons_eV": 3.1, "least_unscreened_plasma_energy_over_polarisations_eV": 1.45, "polarisation_of_plasmon_and_onset": "across c", "lowest_plasmon_eV": 14.07, "interband_onset_eV": null, "reflectance_percent": {"450 nm": 54, "550 nm": 54, "633 nm": 54, "650 nm": 54}, "permittivity_at_633_nm": {"ε1": 2.8, "ε2": 23}, "interband_ε2": {"0.5 eV": 46, "0.75 eV": 36, "1 eV": 28, "1.25 eV": 28, "1.5 eV": 27, "2 eV": 23, "3 eV": 17, "5 eV": 9.5}, "colour_CIELAB": {"L*": 78, "a*": 0, "b*": 0, "C*": 0}, "sunlight_absorbed_by_an_opaque_piece_percent": 43, "daylight_through_a_10_nm_film_percent": 20, "width_of_hyperbolic_range_eV": 0.0, "absorption_of_a_small_sphere_in_water_um2_per_um3": {"400 to 700 nm": 13, "700 to 1350 nm": 4.9}, "mean_interband_ε2_from_800_to_2500_nm": 32}, "structure": {"cell": {"a": 4.295, "c": 10.528}, "sites": [["La", "2g", 0, 0.5, 0.2638], ["Cu", "1a", 0, 0, 0], ["Cu", "2g", 0, 0.5, 0.6189], ["In", "1b", 0.5, 0.5, 0], ["Ge", "1c", 0.5, 0.5, 0.5], ["Ge", "1d", 0, 0, 0.5], ["Ge", "2g", 0, 0.5, 0.8473]], "relaxed_in": "r²SCAN", "starting_structure": "a calculated one from the Alexandria database"}, "ground_state": {"method": "r²SCAN", "program": "dft", "energy_above_hull_meV_per_atom": 41, "magnetic_order": "none"}, "notes_on_the_results": {"notes": ["The free electrons' plasma energy is 3.10 eV (3.7 across c and 1.5 along c). The plasmon is given for light polarised across c, where the crystal conducts best. That polarisation's ε₁ first rises through zero at 1.21 eV, but with an ε₂ of 26 that is too damped to count as a plasmon. The lowest zero that is sharp, or has little loss, is the plasmon at 14.07 eV.", "For light polarised across c, the ε₂ of the transitions between bands is already over 1 at 0.3 eV, the lowest energy that is looked at, so no onset is given. A clear window, in which it stays under 1 just above the plasmon, is looked for only where the plasmon lies under 5 eV.", "At 633 nm, depending on the polarisation, it reflects 53% across c and 57% along c, a contrast of 5 points by the unrounded values.", "The absorption of a small sphere of it in water has no strong, clear peak between 0.5 and 5 eV, but rises to 56 μm² per μm³ by 5 eV. The sphere's plasmon needs ε₁ near −3.5 and a small ε₂.", "From 0.3 eV, the lowest energy that is looked at, to 1.21 eV, ε₁ is negative for one polarisation and positive for another, and that is the widest of several such stretches. But to count as hyperbolic it has to be larger in size than ε₂ in both, and no such range is 0.05 eV wide. Within that stretch it comes nearest at 0.48 eV, where ε is −61 + 66i across c and 32 + 35i along c."]}, "run_times": {"this_property": ["r²SCAN single point with independent-particle optics (10 atoms, 294 k-points, 147-point k-mesh for the optics, 156 bands, k·p interpolation between the k-points): 2.6 min on 4 vCPUs (Intel Xeon)."]}}